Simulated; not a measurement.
{"formula": "BaPt6Si4", "space_group": "P1", "property": "Bader charges", "method": {"name": "r²SCAN, with Bader's analysis of the density", "program": "our DFT code", "known_error": "In our tests on over 100 crystals, our DFT code's and VASP's mean charges of an element differed by 0.01 e in the median, and by about 0.3 e at most, in perchlorates, where our DFT code's match a calculation with all the electrons."}, "notes": ["Sites are numbered by element in the order of the structure's list, and are given only where an element's atoms differ by 0.05 e or more.", "A Bader charge is not an oxidation state: in a salt it's usually smaller, and in an alloy it also counts how the atoms share the space.", "Our own script averages the atoms' charges, and gives any maximum of the density on a bond between two like atoms of a non-metal or metalloid to those atoms.", "Electrons between the atoms, as in an electride, count as an atom's unless the density has a maximum there.", "The values leave out spin–orbit coupling."], "structure": {"cell": {"a": 6.444, "b": 6.436, "c": 6.439, "alpha": 60.41, "beta": 64.82, "gamma": 66.99}, "sites": [["Ba", "1a", 0, 0, 0], ["Pt", "1a", 0.0397, 0.0123, 0.466], ["Pt", "1a", 0.1567, 0.4276, 0.3897], ["Pt", "1a", 0.439, 0.4171, 0.894], ["Pt", "1a", 0.4682, 0.6873, 0.3267], ["Pt", "1a", 0.5528, 0.0988, 0.5929], ["Pt", "1a", 0.916, 0.5007, 0.0746], ["Si", "1a", 0.118, 0.5849, 0.6631], ["Si", "1a", 0.429, 0.0782, 0.3033], ["Si", "1a", 0.5948, 0.6967, 0.9044], ["Si", "1a", 0.7598, 0.3894, 0.5364]], "relaxed_in": "r²SCAN", "starting_structure": "a calculated one from the Alexandria database"}, "values": {"mean_charges_e": {"Ba": 1.39, "Pt": -1.19, "Si": 1.44}, "charges_of_unlike_sites_e": {"Pt1": -1.09, "Pt2": -1.26, "Pt3": -1.2, "Pt4": -1.2, "Pt5": -1.11, "Pt6": -1.28, "Si1": 1.65, "Si2": 1.42, "Si3": 1.45, "Si4": 1.23}, "mean_basin_volumes_Å3": {"Ba": 23.5, "Pt": 23.2, "Si": 10.5}}, "ground_state": {"method": "r²SCAN", "program": "our DFT code", "energy_above_hull_meV_per_atom": 100, "magnetic_order": "none"}, "run_times": {"this_property": ["Our DFT code, r²SCAN single point with Bader charges (11 atoms, 448 k-points): 68 s on 16 vCPUs (Intel Xeon)."]}}